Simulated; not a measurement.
{"formula": "RuGe", "space_group": "P2_13", "property": "relaxed structure and ground state", "method": {"name": "r²SCAN0", "program": "dft", "in_general": "The crystal is relaxed with density functional theory in a plane-wave PAW code, using r²SCAN0, a hybrid of r²SCAN with a quarter of exact exchange, with spin. DFT starts from a learned potential's guess (PET-MAD or PET-OMat) where that lies near the starting structure, and from the starting structure too where the guess goes far. A few collinear magnetic orders are tried wherever a moment survives, and the relaxation keeps the starting symmetry unless such an order lowers it. All this is at 0 K, for perfectly ordered crystals, without zero-point energy, spin–orbit coupling, a Hubbard U or long-range dispersion forces. Here r²SCAN relaxes each crystal first and searches its magnetic orders. r²SCAN0 then relaxes it again on a coarser k-mesh, and its energy is corrected to the usual mesh by the change that r²SCAN shows between the two. In HSE06, where we tested it, that leaves an error of about 2 meV per atom in an insulator, and up to 20 in a metal. Where both functionals give a crystal no moments and a gap of over 0.15 eV, and r²SCAN shows that the coarser mesh displaces its structure, that is corrected in the same way.", "caveats": ["Here k is in the reciprocal axes of the conventional cell. r²SCAN0 is meant for wide gaps. In our tests, those that it put under 5 eV were 0.8 eV too wide on average."]}, "values": {"volume_Å3_per_atom": 13.87, "density_g_per_cm3": 10.4, "formation_energy_eV_per_atom": -0.507, "band_gap_eV": 1.36, "least_direct_gap_eV": 1.52, "magnetic_order": "none"}, "structure": {"cell": {"a": 4.805}, "sites": [["Ru", "4a", 0.3721, 0.3721, 0.3721], ["Ge", "4a", 0.6634, 0.6634, 0.6634]], "relaxed_in": "r²SCAN0", "starting_structure": "a calculated one from the Materials Project", "before_relaxation": {"space_group": "P2_13", "cell": {"a": 4.857}, "sites": [["Ru", "4a", 0.3725, 0.3725, 0.3725], ["Ge", "4a", 0.664, 0.664, 0.664]]}}, "notes_on_the_results": {"notes": ["Relaxed RuGe: space group P2_13, 8 atoms in the primitive cell, 13.87 Å³ per atom, 10.40 g/cm³", "Neighbours: Ru has 7 Ge (1 at 2.42, 3 at 2.45 and 3 at 2.77 Å) and 6 Ru at 2.94 Å. Ge has 7 Ru (1 at 2.42, 3 at 2.45 and 3 at 2.77 Å). The shortest Ge–Ge distance is 2.99 Å.", "Formation energy: −0.507 eV per atom, from hcp Ru (space group P6_3/mmc) and Ge (space group Fd-3m).", "Magnetism: no moments. No lower state with moments came from a search in r²SCAN, or from a start with high spins in r²SCAN0.", "r²SCAN had relaxed the crystal to 14.30 Å³ per atom.", "Band gap (r²SCAN0): 1.36 eV, indirect, from a point near k = (0.25, 0, 0) to a point near k = (0.25, 0.25, 0). The least direct gap is 1.52 eV, at a point near k = (0.25, 0, 0). On this structure r²SCAN's gap is 0.19 eV, and its least direct gap is 0.31 eV. Here k is in the reciprocal axes of the conventional cell. r²SCAN0 is meant for wide gaps. In our tests, those that it put under 5 eV were 0.8 eV too wide on average."]}, "run_times": {"this_calculation": ["r²SCAN single point, 6 runs (8 atoms): from 3 s (5×5×5 k-mesh, spin-polarised, light settings) to 12 s (432 k-points) on 4 vCPUs, summing to 39 s.", "r²SCAN relaxation (8 atoms, 250 k-points, 5 steps): 16 s on 4 vCPUs (Intel Xeon Platinum 8259CL).", "r²SCAN0 single point, 3 runs (8 atoms): from 14 s (128 k-points) to 92 s (5×5×5 k-mesh, spin-polarised) on 16 vCPUs, summing to 2.0 min.", "r²SCAN0 single point (8 atoms, 5×5×5 k-mesh, spin-polarised): 1.9 min on 16 vCPUs (Intel Xeon).", "r²SCAN0 relaxation (8 atoms, 5×5×5 k-mesh, 6 steps): 57 s on 16 vCPUs (AMD EPYC).", "r²SCAN single point with band energies, 2 runs (8 atoms, 250 k-points): 6 s (bands at 27 k-points) and 9 s (bands at 71 k-points) on 4 vCPUs (AMD EPYC).", "r²SCAN0 single point with band energies (8 atoms, 128 k-points, bands at 2 k-points): 32 s on 16 vCPUs (AMD EPYC).", "Together these used 91 vCPU-minutes."]}}